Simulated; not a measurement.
{"formula": "HfZrO4", "space_group": "Cmmm", "property": "a dopant's or impurity's charge states, levels and formation energy", "of": {"defect": "Pd on Zr's site"}, "series": ["Guests on Zr's site in HfZrO4 (Cmmm)", "Pd on Zr's site in different crystals"], "results": {"r²SCAN": {"method": {"name": "r²SCAN supercell at one k-point, searched from several starting structures in PBEsol, corrected for its size, and set against HSE06's band edges, with the energies of the states that are stable or nearly so from a larger supercell of 144 atoms", "program": "VASP 6.6.1 for the supercells and the alignment of the band edges, and our DFT code for the host's permittivities, gap in HSE06 and competing phases, with our own scripts for the search, the relaxations and the size correction", "known_error": "As it's run here, against 33 measured levels of 4d and 5d metals on a site (21 in Si or Ge), this method was 0.18 eV off on average, or 14% of the gap (35% at worst), and mostly too high, where guessing mid-gap is 26% off. Any that it didn't find in the gap (5) count as at its edge. That passed our mark. The tests of the method as it's run here weren't blind: the calculation, and our rules for which values count, were refined after results on those cases had been seen, though nothing was fitted to them. Formation energies were checked only for 8 interstitial 3d metals in Si, and were 0.43 eV (16%) from measured ones on average, and mostly too low.", "formation_energies": "They are VASP's, all raised by 0.01 eV, which is our DFT code's difference from it on single points at a charge of −2, each with its own elements. That is because VASP's PAW files here are lighter. At a charge of +2 the shifted energy still lies about 0.18 eV above our DFT code's."}, "values": {"host_band_gap_in_HSE06_eV": 5.3, "stable_charges": [0, -1, -2, -3, -4], "further_charges_may_be_stable": true, "transition_levels": [{"charges": "0/-1", "above_valence_band_eV": 2.41, "below_conduction_band_eV": 2.89}, {"charges": "-1/-2", "above_valence_band_eV": 2.62, "below_conduction_band_eV": 2.68}, {"charges": "-2/-3", "above_valence_band_eV": 4.17, "below_conduction_band_eV": 1.12}, {"charges": "-3/-4", "above_valence_band_eV": 4.25, "below_conduction_band_eV": 1.05}], "formation_energy_with_fermi_level_at_valence_band_top_eV": {"0": 1.41, "-1": 3.83, "-2": 6.44, "-3": 10.61, "-4": 14.86}, "formation_energy_with_fermi_level_in_mid_gap_eV": 1.14, "growth_for_these_energies": {"favours_the_defect": "most", "chemical_potentials_from_elements_at_0_K_eV": {"Pd": -0.08, "Zr": -9.04}, "in_equilibrium_with": ["the phases into which the crystal would decompose, in its place", "O₂ gas at 1000 K and 1 bar", "solid PdO from the Materials Project", "solid ZrO₂ from the Materials Project"]}, "unpaired_electrons": {"0": 0, "-1": 1, "-2": 2, "-3": 1, "-4": 0}, "capture_of_a_carrier": {"charge_before": -1, "captures": "electron", "zero_phonon_line_eV": 2.68, "relaxation_energy_eV": 1.22, "mean_phonon_energy_meV": 71, "huang_rhys_factor": 17.1, "classical_barrier_to_nonradiative_capture_eV": 0.44, "emission_peak_if_radiative_eV": 1.46, "emission_width_at_300_K_eV": 0.74}}, "bader_charges": {"method": "Bader's partition of r²SCAN's density in our DFT code, on VASP's structures and spins, in units of e. They are usually much smaller than formal charges.", "by_the_cell's_charge": {"+2": {"guest": 1.51, "atom_that_it_replaces": 2.72, "nearest_neighbours": [{"element": "O", "count": 6, "mean_charge": -0.96, "in_the_perfect_crystal": -1.36}]}, "0": {"guest": 1.57, "atom_that_it_replaces": 2.72, "nearest_neighbours": [{"element": "O", "count": 6, "mean_charge": -1.18, "in_the_perfect_crystal": -1.36}]}, "−1": {"guest": 1.36, "atom_that_it_replaces": 2.72, "nearest_neighbours": [{"element": "O", "count": 6, "mean_charge": -1.23, "in_the_perfect_crystal": -1.36}]}, "−2": {"guest": 1.13, "atom_that_it_replaces": 2.72, "nearest_neighbours": [{"element": "O", "count": 6, "mean_charge": -1.28, "in_the_perfect_crystal": -1.36}]}, "−3": {"guest": 0.69, "atom_that_it_replaces": 2.72, "nearest_neighbours": [{"element": "O", "count": 6, "mean_charge": -1.29, "in_the_perfect_crystal": -1.36}]}, "−4": {"guest": 0.11, "atom_that_it_replaces": 2.72, "nearest_neighbours": [{"element": "O", "count": 2, "mean_charge": -1.24, "in_the_perfect_crystal": -1.37}]}}}, "second_code": {"method": "Our DFT code repeated the stable states in r²SCAN as single points on VASP's structures and spins, with its own PAW files and its own energies of the elements. It then searched each for a lower electronic state, with the spin free and the atoms held. The structures, the band edges, any change in a larger supercell and any hydrogen-like estimate are taken from the first calculation, so those aren't checked.", "levels_above_valence_band": {"(0/−1)": {"VASP_eV": 2.41, "dft_eV": 2.46, "difference_as_percent_of_the_gap": 1.0}, "(−1/−2)": {"VASP_eV": 2.62, "dft_eV": 2.64, "difference_as_percent_of_the_gap": 0.5}, "(−2/−3)": {"VASP_eV": 4.17, "dft_eV": 4.21, "difference_as_percent_of_the_gap": 0.6}, "(−3/−4)": {"VASP_eV": 4.25, "dft_eV": 4.25, "difference_as_percent_of_the_gap": 0.1}}, "formation_energy_from_the_elements_in_mid_gap": {"VASP_eV": 10.1, "dft_eV": 10.1, "difference_as_percent": 0.1}, "search_by_charge": {"+2": "It found no state more than 0.05 eV lower.", "0": "It found no state more than 0.05 eV lower.", "−1": "It found no state more than 0.05 eV lower.", "−2": "It found no state more than 0.05 eV lower.", "−3": "It found no state more than 0.05 eV lower.", "−4": "It found no state more than 0.05 eV lower."}}, "g0w0": {"method": "Our DFT code ran G₀W₀ from r²SCAN, without spin–orbit coupling, on the host's own cell, with a k-mesh of 5×3×3, and on the defect's closed shells, with the supercell's 72 sites and one k-point. A closed shell's quasiparticle gives the level with the atoms held, and our own code corrects that for the cell's size, taking its charge as a point. VASP's energy of the relaxation that follows is added where an electron leaves, and subtracted where one arrives. A level that takes several electrons at once is the mean of its steps. These levels weren't converged in the cell's size or checked against measurements, and a d or f level can depend strongly on the functional from which G₀W₀ starts.", "host's_gap_eV": 5.73, "levels": {"(0/−1)": {"r²SCAN's_level_as_percent_of_HSE06's_gap": 46, "G₀W₀'s_level_above_its_valence_band_eV": 2.48, "as_percent_of_its_gap": 43, "steps": [{"from_charge": 0, "to_charge": -1, "G₀W₀'s_level_with_the_atoms_held_eV": 3.54, "r²SCAN's_relaxation_energy_eV": 1.08, "change_in_a_larger_supercell_eV": 0.02}]}, "(−3/−4)": {"r²SCAN's_level_as_percent_of_HSE06's_gap": 80, "G₀W₀'s_level_above_its_valence_band_eV": 4.42, "as_percent_of_its_gap": 77, "steps": [{"from_charge": -4, "to_charge": -3, "G₀W₀'s_level_with_the_atoms_held_eV": 2.56, "change_in_a_larger_supercell_eV": 0.09}]}}}}, "HSE06": {"method": {"name": "HSE06 supercell at one k-point, with the atoms relaxed from where r²SCAN left them after a search in PBEsol, and corrected for its size, with r²SCAN's changes of energy in a larger supercell of 144 atoms", "program": "Our DFT code, after the semilocal runs in VASP 6.6.1, with our own scripts for the search, the relaxations and the size correction", "known_error": "As it's run here, against 33 measured levels of 4d and 5d metals on a site (21 in Si or Ge), this method was 0.12 eV off on average, or 10% of the gap (32% at worst), and mostly too high, where guessing mid-gap is 26% off. Any that it didn't find in the gap (6) count as at its edge. That passed our mark. The tests of the method as it's run here weren't blind: the calculation, and our rules for which values count, were refined after results on those cases had been seen, though nothing was fitted to them."}, "values": {"host_band_gap_eV": 5.36, "stable_charges": [0, -1, -2, -3, -4], "further_charges_may_be_stable": true, "transition_levels": [{"charges": "0/-1", "above_valence_band_eV": 2.28, "below_conduction_band_eV": 3.08}, {"charges": "-1/-2", "above_valence_band_eV": 2.46, "below_conduction_band_eV": 2.9}, {"charges": "-2/-3", "above_valence_band_eV": 4.18, "below_conduction_band_eV": 1.18}, {"charges": "-3/-4", "above_valence_band_eV": 4.6, "below_conduction_band_eV": 0.75}], "capture_of_a_carrier": {"charge_before": -1, "captures": "electron", "zero_phonon_line_eV": 2.9, "relaxation_energy_eV": 1.35, "mean_phonon_energy_meV": 74, "huang_rhys_factor": 18.3, "classical_barrier_to_nonradiative_capture_eV": 0.44, "emission_peak_if_radiative_eV": 1.54, "emission_width_at_300_K_eV": 0.79}}}, "DD-RSH-CAM": {"method": {"name": "DD-RSH-CAM supercell at one k-point, with the atoms relaxed from where r²SCAN left them after a search in PBEsol, and corrected for its size, with r²SCAN's changes of energy in a larger supercell of 144 atoms", "program": "Our DFT code, after the semilocal runs in VASP 6.6.1, with our own scripts for the search, the relaxations and the size correction", "known_error": "As it's run here, against 31 measured levels of 4d and 5d metals on a site (21 in Si or Ge), this method was 0.17 eV off on average, or 13% of the gap (32% at worst), and mostly too high, where guessing mid-gap is 25% off. Any that it didn't find in the gap (6) count as at its edge. That passed our mark. It gave no value for 2 more. The tests of the method as it's run here weren't blind: the calculation, and our rules for which values count, were refined after results on those cases had been seen, though nothing was fitted to them."}, "values": {"host_band_gap_eV": 6.52, "stable_charges": [0, -1, -2, -3, -4], "further_charges_may_be_stable": true, "transition_levels": [{"charges": "0/-1", "above_valence_band_eV": 2.66, "below_conduction_band_eV": 3.86}, {"charges": "-1/-2", "above_valence_band_eV": 2.73, "below_conduction_band_eV": 3.79}, {"charges": "-2/-3", "above_valence_band_eV": 4.96, "below_conduction_band_eV": 1.56}, {"charges": "-3/-4", "above_valence_band_eV": 5.86, "below_conduction_band_eV": 0.66}], "capture_of_a_carrier": {"charge_before": -1, "captures": "electron", "zero_phonon_line_eV": 3.79, "relaxation_energy_eV": 1.48, "mean_phonon_energy_meV": 76, "huang_rhys_factor": 19.5, "classical_barrier_to_nonradiative_capture_eV": 0.9, "emission_peak_if_radiative_eV": 2.31, "emission_width_at_300_K_eV": 0.83}}}}, "formation_energy_from_the_elements_in_mid_gap": {"about": "The guest comes from its element at 0 K, and any atom that it replaces returns to its own, so no compound limits their chemical potentials. The Fermi level is in the middle of HSE06's gap, and each method has its own lowest charge there. The elements have r²SCAN's structures and magnetic orders in each method, but for weak moments and moves worth under 0.05 eV, and any change that r²SCAN found in a larger supercell is added in each. Unless it's noted otherwise, the r²SCAN and rev-vdW-DF2 values are VASP's, shifted by our DFT code's difference from it on single points in r²SCAN. The HSE06 value comes from the same code and supercells as its levels, with no dispersion forces. The rev-vdW-DF2 value comes from single points in VASP on r²SCAN's structures and spins, at each charge within 0.5 eV of the lowest in r²SCAN. HSE06's and rev-vdW-DF2's formation energies haven't been checked against measurements. The charge in mid-gap is −2 in r²SCAN, −2 in HSE06, −1 in rev-vdW-DF2. HSE06's value rests on elemental Pd and Zr, and a hybrid is poorly suited to a metal with partly filled d bands.", "r²SCAN": {"program": "VASP, shifted towards our DFT code", "charge": -2, "energy_eV": 10.1}, "HSE06": {"program": "our DFT code", "charge": -2, "energy_eV": 9.86, "by_charge_with_fermi_level_at_valence_band_top_eV": {"0": 10.47, "−1": 12.75, "−2": 15.21, "−3": 19.39, "−4": 24.0}}, "rev-vdW-DF2": {"program": "VASP, shifted towards our DFT code", "charge": -1, "energy_eV": 9.79}, "agreement": {"on_the_sign": "they agree", "spread_eV": 0.31, "spread_as_percent_of_the_mean_size": 3}}, "explaining_quantities": {"about": "These are for the first supercell, and the charges that came out stable, except those whose energy is only an estimate. Each functional relaxes from the last one's structure, and stops once it's predicted to gain under 8 meV more (16 in r²SCAN, after its first step), so distances may be a few hundredths of an Å off its own minimum, or still the last one's. One k-point can split bonds that should be equal, by as much as 6% for a soft centre in a narrow gap, and so a splitting of that size doesn't show a real distortion. A guest's move off its site may be false too. Orbitals are Kohn–Sham ones at the supercell's one k-point, which misses the band edges, and count from that functional's own valence-band top with no correction for the cell's charge, so they aren't transition levels. The nearest atoms needn't all be bonded.", "host_band_edges_on_r²SCAN's_structure_with_the_mean_potentials_aligned": {"r²SCAN": {"valence_band_top_eV": 0.0, "conduction_band_bottom_eV": 4.17}, "HSE06": {"valence_band_top_eV": -0.7, "conduction_band_bottom_eV": 4.59}}, "host_static_permittivity_in_r²SCAN_principal_values": [27.3, 30.3, 32.2], "r²SCAN": {"moments_and_shares": "within VASP's atomic spheres", "nearest_atoms_of_the_replaced_atom_Å": {"O": [2.11, 2.11, 2.11, 2.11, 2.11, 2.11]}, "by_charge": {"+2": {"is_settled": false, "no_atom_moved_in_this_functional": true, "nearest_atoms_Å": {"O": [1.97, 2.02, 2.03, 2.03]}, "guest_off_its_site_Å": 0.17, "largest_move_of_a_host_atom_Å": 1.03, "the_cell's_moment_μB": 0, "highest_filled_orbital": {"eV": -0.09, "percent_on_the_guest": 11}, "lowest_empty_orbital": {"eV": 1.83, "percent_on_the_guest": 49}}, "0": {"no_atom_moved_in_this_functional": true, "nearest_atoms_Å": {"O": [2.03, 2.03, 2.04, 2.04, 2.04, 2.05]}, "guest_off_its_site_Å": 0.0, "largest_move_of_a_host_atom_Å": 0.08, "the_cell's_moment_μB": 0, "highest_filled_orbital": {"eV": -0.08, "percent_on_the_guest": 27}, "lowest_empty_orbital": {"eV": 2.03, "percent_on_the_guest": 51}}, "-1": {"no_atom_moved_in_this_functional": true, "nearest_atoms_Å": {"O": [2.04, 2.04, 2.09, 2.09, 2.24, 2.24]}, "guest_off_its_site_Å": 0.0, "largest_move_of_a_host_atom_Å": 0.14, "the_cell's_moment_μB": 1, "moment_on_the_guest_μB": 0.64, "highest_filled_orbital": {"eV": 1.27, "percent_on_the_guest": 52}, "lowest_empty_orbital": {"eV": 2.22, "percent_on_the_guest": 54}}, "-2": {"no_atom_moved_in_this_functional": true, "nearest_atoms_Å": {"O": [2.17, 2.17, 2.24, 2.24, 2.24, 2.24]}, "guest_off_its_site_Å": 0.0, "largest_move_of_a_host_atom_Å": 0.14, "the_cell's_moment_μB": 2, "moment_on_the_guest_μB": 1.4, "highest_filled_orbital": {"eV": 1.48, "percent_on_the_guest": 56}, "lowest_empty_orbital": {"eV": 3.34, "percent_on_the_guest": 71}}, "-3": {"nearest_atoms_Å": {"O": [2.19, 2.19, 2.28, 2.28, 2.52, 2.52]}, "guest_off_its_site_Å": 0.0, "largest_move_of_a_host_atom_Å": 0.42, "the_cell's_moment_μB": 1, "moment_on_the_guest_μB": 0.81, "highest_filled_orbital": {"eV": 3.13, "percent_on_the_guest": 82}, "lowest_empty_orbital": {"eV": 4.09, "percent_on_the_guest": 64}}, "-4": {"nearest_atoms_Å": {"O": [2.02, 2.58, 2.76], "Zr": [2.72], "Hf": [2.84]}, "guest_off_its_site_Å": 1.23, "largest_move_of_a_host_atom_Å": 0.78, "the_cell's_moment_μB": 0, "highest_filled_orbital": {"eV": 2.03, "percent_on_the_guest": 70}, "lowest_empty_orbital": {"eV": 4.24, "percent_on_the_guest": 0}}}}, "HSE06": {"moments_and_shares": "Hirshfeld's and Voronoi's, in our DFT code", "nearest_atoms_of_the_replaced_atom_Å": {"O": [2.1, 2.1, 2.1, 2.1, 2.11, 2.11]}, "by_charge": {"+2": {"is_settled": false, "nearest_atoms_Å": {"O": [1.95, 1.98, 1.98, 1.99, 2.0]}, "guest_off_its_site_Å": 0.18, "largest_move_of_a_host_atom_Å": 1.02, "the_cell's_moment_μB": 0, "highest_filled_orbital": {"eV": -0.12, "percent_on_the_guest": 2}, "lowest_empty_orbital": {"eV": 3.27, "percent_on_the_guest": 44}}, "+1": {"is_settled": false, "nearest_atoms_Å": {"O": [1.96, 1.98, 2.02, 2.02]}, "guest_off_its_site_Å": 0.01, "largest_move_of_a_host_atom_Å": 0.16, "the_cell's_moment_μB": 1, "moment_on_the_guest_μB": 0.1, "highest_filled_orbital": {"eV": -0.13, "percent_on_the_guest": 1}, "lowest_empty_orbital": {"eV": 1.43, "percent_on_the_guest": 10}}, "0": {"nearest_atoms_Å": {"O": [2.02, 2.02, 2.02, 2.02, 2.02, 2.03]}, "guest_off_its_site_Å": 0.0, "largest_move_of_a_host_atom_Å": 0.09, "the_cell's_moment_μB": 0, "highest_filled_orbital": {"eV": -0.11, "percent_on_the_guest": 1}, "lowest_empty_orbital": {"eV": 3.36, "percent_on_the_guest": 45}}, "-1": {"nearest_atoms_Å": {"O": [2.03, 2.03, 2.09, 2.09, 2.24, 2.24]}, "guest_off_its_site_Å": 0.0, "largest_move_of_a_host_atom_Å": 0.14, "the_cell's_moment_μB": 1, "moment_on_the_guest_μB": 0.65, "highest_filled_orbital": {"eV": 1.03, "percent_on_the_guest": 40}, "lowest_empty_orbital": {"eV": 3.51, "percent_on_the_guest": 49}}, "-2": {"nearest_atoms_Å": {"O": [2.18, 2.18, 2.24, 2.24, 2.24, 2.24]}, "guest_off_its_site_Å": 0.0, "largest_move_of_a_host_atom_Å": 0.15, "the_cell's_moment_μB": 2, "moment_on_the_guest_μB": 1.43, "highest_filled_orbital": {"eV": 1.12, "percent_on_the_guest": 45}, "lowest_empty_orbital": {"eV": 4.61, "percent_on_the_guest": 65}}, "-3": {"nearest_atoms_Å": {"O": [2.2, 2.2, 2.29, 2.3, 2.53, 2.53]}, "guest_off_its_site_Å": 0.0, "largest_move_of_a_host_atom_Å": 0.43, "the_cell's_moment_μB": 1, "moment_on_the_guest_μB": 0.81, "highest_filled_orbital": {"eV": 2.97, "percent_on_the_guest": 73}, "lowest_empty_orbital": {"eV": 5.49, "percent_on_the_guest": 3}}, "-4": {"nearest_atoms_Å": {"O": [2.59, 2.76], "Zr": [2.74], "Hf": [2.85]}, "guest_off_its_site_Å": 1.22, "largest_move_of_a_host_atom_Å": 0.76, "the_cell's_moment_μB": 0, "highest_filled_orbital": {"eV": 2.36, "percent_on_the_guest": 60}, "lowest_empty_orbital": {"eV": 5.47, "percent_on_the_guest": 1}}}}, "DD-RSH-CAM": {"moments_and_shares": "Hirshfeld's and Voronoi's, in our DFT code", "nearest_atoms_of_the_replaced_atom_Å": {"O": [2.09, 2.09, 2.09, 2.09, 2.11, 2.11]}, "by_charge": {"+2": {"is_settled": false, "nearest_atoms_Å": {"O": [1.94, 1.97, 1.97, 1.98, 1.99, 2.0]}, "guest_off_its_site_Å": 0.19, "largest_move_of_a_host_atom_Å": 1.03, "the_cell's_moment_μB": 0, "highest_filled_orbital": {"eV": -0.13, "percent_on_the_guest": 1}, "lowest_empty_orbital": {"eV": 4.54, "percent_on_the_guest": 44}}, "+1": {"is_settled": false, "nearest_atoms_Å": {"O": [1.96, 2.0, 2.0]}, "guest_off_its_site_Å": 0.05, "largest_move_of_a_host_atom_Å": 0.18, "the_cell's_moment_μB": 1, "moment_on_the_guest_μB": 0.03, "highest_filled_orbital": {"eV": -0.13, "percent_on_the_guest": 0}, "lowest_empty_orbital": {"eV": 3.47, "percent_on_the_guest": 4}}, "0": {"nearest_atoms_Å": {"O": [2.02, 2.02, 2.02]}, "guest_off_its_site_Å": 0.0, "largest_move_of_a_host_atom_Å": 0.09, "the_cell's_moment_μB": 0, "highest_filled_orbital": {"eV": -0.12, "percent_on_the_guest": 0}, "lowest_empty_orbital": {"eV": 4.63, "percent_on_the_guest": 45}}, "-1": {"nearest_atoms_Å": {"O": [2.02, 2.02, 2.09, 2.09, 2.24, 2.24]}, "guest_off_its_site_Å": 0.0, "largest_move_of_a_host_atom_Å": 0.15, "the_cell's_moment_μB": 1, "moment_on_the_guest_μB": 0.71, "highest_filled_orbital": {"eV": 0.67, "percent_on_the_guest": 32}, "lowest_empty_orbital": {"eV": 4.63, "percent_on_the_guest": 50}}, "-2": {"nearest_atoms_Å": {"O": [2.2, 2.2, 2.25, 2.25, 2.25, 2.25]}, "guest_off_its_site_Å": 0.0, "largest_move_of_a_host_atom_Å": 0.16, "the_cell's_moment_μB": 2, "moment_on_the_guest_μB": 1.52, "highest_filled_orbital": {"eV": 0.74, "percent_on_the_guest": 31}, "lowest_empty_orbital": {"eV": 6.3, "percent_on_the_guest": 55}}, "-3": {"nearest_atoms_Å": {"O": [2.23, 2.23, 2.32, 2.32, 2.53, 2.53]}, "guest_off_its_site_Å": 0.0, "largest_move_of_a_host_atom_Å": 0.44, "the_cell's_moment_μB": 1, "moment_on_the_guest_μB": 0.85, "highest_filled_orbital": {"eV": 2.86, "percent_on_the_guest": 72}, "lowest_empty_orbital": {"eV": 6.66, "percent_on_the_guest": 1}}, "-4": {"nearest_atoms_Å": {"O": [2.66, 2.79], "Zr": [2.73], "Hf": [2.84]}, "guest_off_its_site_Å": 1.24, "largest_move_of_a_host_atom_Å": 0.73, "the_cell's_moment_μB": 0, "highest_filled_orbital": {"eV": 2.68, "percent_on_the_guest": 62}, "lowest_empty_orbital": {"eV": 6.63, "percent_on_the_guest": 1}}}}}, "structure": {"host": {"relaxed_in": "r²SCAN", "relaxed_by": "our DFT code", "cell": {"a": 6.855, "b": 6.871, "c": 3.238}, "sites": [["Hf", "2a", 0, 0, 0], ["Zr", "2c", 0.5, 0, 0.5], ["O", "4g", 0.3043, 0, 0], ["O", "4j", 0, 0.1935, 0.5]], "starting_structure": "a calculated one from the Materials Project"}, "defect_in_r²SCAN": {"supercell_vectors_Å": [[6.855, -6.871, 0.0], [-6.855, -6.871, 0.0], [0.0, 0.0, -9.715]], "the_16_nearest_atoms_from_the_guest_by_charge_Å": {"+2, not settled": [["O", 0.01, 1.97, 0.01], ["O", 1.27, -0.06, -1.56], ["O", 1.29, -0.09, 1.55], ["O", -0.67, -1.78, -0.67], ["O", -1.26, -0.68, -1.43], ["O", -1.36, -0.09, 1.51], ["Zr", -0.09, -0.18, 3.14], ["Zr", 0.16, -0.18, -3.35], ["O", 3.41, 1.17, -0.01], ["O", -3.44, 1.15, -0.07], ["Hf", -0.05, 3.26, 1.63], ["Hf", -0.05, 3.28, -1.63], ["O", 3.39, -1.48, -0.02], ["O", -0.1, 1.9, -3.21], ["Hf", 3.37, -0.15, -1.62], ["Hf", 3.38, -0.15, 1.6]], "0": [["O", 0.01, 2.03, 0.0], ["O", -1.31, 0.0, -1.55], ["O", 1.32, -0.01, 1.55], ["O", 0.0, -2.04, 0.0], ["O", -1.32, 0.0, 1.56], ["O", 1.32, 0.0, -1.56], ["Zr", 0.0, 0.0, 3.21], ["Zr", 0.0, 0.0, -3.21], ["O", -3.44, -1.33, 0.0], ["O", -3.44, 1.32, 0.0], ["O", 3.44, 1.32, 0.0], ["O", 3.45, -1.33, 0.0], ["Hf", 0.0, 3.39, 1.62], ["Hf", 0.0, -3.4, -1.62], ["Hf", 0.0, 3.4, -1.62], ["Hf", 0.0, -3.4, 1.62]], "-1": [["O", -1.32, 0.0, 1.56], ["O", 1.32, 0.0, -1.56], ["O", 0.0, 2.09, 0.0], ["O", 0.0, -2.09, 0.0], ["O", -1.42, 0.0, -1.74], ["O", 1.42, 0.0, 1.74], ["Zr", -0.01, 0.0, -3.2], ["Zr", 0.01, 0.0, 3.2], ["O", -3.44, 1.33, -0.01], ["O", -3.44, -1.33, -0.01], ["O", 3.45, 1.33, 0.01], ["O", 3.45, -1.33, 0.01], ["Hf", 3.4, 0.0, -1.6], ["Hf", -3.4, 0.0, 1.6], ["Hf", 0.0, -3.39, -1.61], ["Hf", 0.0, 3.39, -1.61]], "-2": [["O", 0.0, -2.17, 0.0], ["O", 0.0, 2.17, 0.0], ["O", -1.42, 0.0, 1.73], ["O", 1.42, 0.0, -1.73], ["O", -1.42, 0.0, -1.73], ["O", 1.42, 0.0, 1.73], ["Zr", 0.0, 0.0, -3.18], ["Zr", 0.0, 0.0, 3.19], ["O", -3.45, 1.33, 0.0], ["O", -3.45, -1.33, 0.0], ["O", 3.45, 1.33, 0.0], ["O", 3.45, -1.33, 0.0], ["Hf", 0.0, 3.4, -1.6], ["Hf", 0.0, 3.4, 1.6], ["Hf", 0.0, -3.4, -1.6], ["Hf", 0.0, -3.4, 1.6]], "-3": [["O", 0.0, -2.19, 0.0], ["O", 0.0, 2.19, 0.0], ["O", 1.45, 0.0, -1.76], ["O", -1.45, 0.0, 1.76], ["O", -1.56, 0.0, -1.98], ["O", 1.56, 0.0, 1.98], ["Zr", 0.01, 0.0, -3.17], ["Zr", -0.01, 0.0, 3.17], ["O", 3.46, 1.33, 0.01], ["O", -3.46, 1.33, 0.0], ["O", 3.46, -1.33, 0.01], ["O", -3.46, -1.33, 0.0], ["Hf", -0.01, -3.39, -1.59], ["Hf", -0.01, 3.39, -1.59], ["Hf", 0.0, -3.39, 1.6], ["Hf", 0.0, 3.39, 1.6]], "-4": [["O", 0.95, -1.57, -0.81], ["O", -0.76, 1.31, 1.34], ["O", -0.66, 0.64, -2.41], ["Zr", 0.8, 0.67, 2.51], ["O", 2.35, 0.72, 1.26], ["Hf", -2.59, 0.66, 0.96], ["Hf", 0.77, -2.58, 0.92], ["O", -2.78, -0.69, -0.68], ["O", 0.84, 2.85, -0.63], ["O", 0.84, -1.46, 2.68], ["O", -1.3, -2.8, 0.96], ["O", -2.69, 1.99, -0.66], ["O", 2.29, 0.67, -2.49], ["Hf", -2.6, 0.66, -2.28], ["O", -2.59, -0.68, 2.58], ["Hf", 0.83, -2.86, -2.28]]}}}, "notes": {"on all the methods": ["Charges from +2 to −4 were calculated, in a supercell of 72 atoms whose images lie 9.7 Å apart. There, at one mean-value k-point, away from Γ, VASP relaxed 83 defect structures with PBEsol, and then, with r²SCAN, the best at each charge that the defect held. A relaxation stops, often at its first step in the second functional, once it is predicted to gain under 4 meV more in the first or 8 meV in the second (16 after its first step), and that gain is counted. One that runs out of steps may have up to 50 meV left. The size correction (after Kumagai and Oba) uses a static permittivity of 27 to 32 by axis. Of the structures in PBEsol, 44 began from random distortions, at charges of +2, +1, 0, −1, −2, −3 and −4, and twelve of these came to no usable end. Where PBEsol left other forms near the best there, the lowest few were relaxed in r²SCAN too. Last, three in PBEsol began from the best structure of a nearby charge. That stage found no clearly lower state that is counted.", "Only the nearest neighbours are listed, so longer bonds may be left out.", "Every value leaves out spin–orbit coupling, which in r²SCAN hardly changes the host's gap.", "The host was relaxed with its symmetry kept. On a coarser k-mesh that both codes took, VASP's gap with the supercell's PAW files differs from our DFT code's in HSE06 by −0.014 eV (−0.3%), and in DD-RSH-CAM by −0.007 eV (−0.1%).", "DD-RSH-CAM's share of exact exchange comes from the electronic permittivity in r²SCAN, and wasn't made self-consistent. Fitted to the screening in the random-phase approximation on r²SCAN's bands, its inverse range is 1.44 Å⁻¹.", "The search can still miss a lower structure. In 91 settled defects of a random sample, twelve further random starting structures at each charge that they held lowered the least energy at some Fermi level by over 0.1 eV in 11, in r²SCAN's first supercell. The median of those falls was 0.4 eV (17% of the gap), and the largest 1.9 eV. Counting unstable charges too, 27 of 424 states fell by over 0.1 eV. This record's values include no such further random structures.", "To scale any error here, 0.1 eV is 1.9% of this crystal's gap in HSE06. The tests and other runs of ours that the methods' notes cite mostly used earlier builds of the programs."], "on r²SCAN": ["Aligned by the mean electrostatic potential, HSE06's valence-band top lies 0.70 eV below r²SCAN's, and its conduction-band bottom 0.42 eV above r²SCAN's, whose gap is 4.17 eV with the supercell's settings. Unless it is said below, a deep level stays put while those edges move, so its depth changes by that edge's shift.", "With r²SCAN, VASP also relaxed the states that are stable or nearly so in a larger supercell, of 144 atoms whose images lie 13.7 Å apart, and corrected them likewise. That changed their energies by +0.04 eV at +2, −0.08 eV at +1, −0.06 eV at 0, −0.03 eV at −1, 0.00 eV at −2, +0.08 eV at −3 and +0.16 eV at −4. The results include those changes, while the structures and the relaxation that follows a capture are the first cell's. Any other charge takes the change of the nearest one that was repeated. Counting from the valence-band top, the first cell alone gave (+2/0) at 0.11 eV; (0/−1) at 2.39 eV; (−1/−2) at 2.58 eV; (−2/−3) at 4.10 eV; (−3/−4) at 4.16 eV. Not all of that is settled.", "It isn't clear whether one of its orbitals shifts with a band edge from r²SCAN to HSE06, which leaves its donor level (between 4.67 and 5.24 eV below the conduction-band bottom) unsettled.", "At a charge of −2, with two unpaired electrons and 71% of the atoms' spin on one Pd, it has 6 O at 2.17 to 2.24 Å, where Zr had 6 O at 2.10 Å. At a charge of −3, with one unpaired electron and 79% of the atoms' spin on one Pd, it has 6 O at 2.19 to 2.52 Å, where Zr had 6 O at 2.10 Å. At a charge of −1, with one unpaired electron and 65% of the atoms' spin on one Pd, it has 6 O at 2.04 to 2.24 Å, where Zr had 6 O at 2.10 Å. At a charge of 0, it has 6 O at 2.04 Å, where Zr had 6 O at 2.10 Å.", "These energies put the crystal 53 meV per atom above its competing phases of other formulas, so it is taken as level with them, which narrows the chemical potentials' range or fixes them.", "At a charge of −1 the defect can capture an electron from the conduction-band bottom, which frees 2.68 eV. The atoms then move, by 1.6 amu^½ Å in mass-weighted distance, and give 1.22 eV to phonons, so the emission peaks at 1.46 eV. Of that relaxation, 0.37 eV is the correction for the cell's size, mostly for the ions' polarisation beyond it. The motion and its forces are only those within the cell. By the forces that set off that motion, the phonons' mean energy is 71 meV, and so the Huang–Rhys factor is 17. That makes the band 0.70 eV wide at half its height in the cold, and 0.74 eV at 300 K. The two states' parabolas cross 0.44 eV up, which is the classical barrier to capture without light. Any error in HSE06's gap passes into these energies. Stiff modes rule the phonons' mean energy, so the Huang–Rhys factor is a lower bound. This isn't the light of a transition within Pd's own d or f shells, which wasn't calculated. The electron is taken from its band's edge, though by this method it first traps itself in this crystal, by 0.37 eV, which would lower the zero-phonon line by as much. In our tests of an earlier version of this method in GaN, emission peaks were 0.15 to 0.9 eV too low, or 4 to 26% of its gap.", "Where Pd has a partly filled d or f shell, its levels are less sure, since r²SCAN misplaces such a shell.", "At a charge of +2, some of the holes are in a bond between the host's own O atoms. In r²SCAN the lowest such bond that we found in the perfect crystal, calculated likewise, has its own level (+2/0) 0.01 eV above the valence-band top. The defect's state in r²SCAN lies only 0.09 eV lower than it would with such holes in such bonds far away, so they are taken as the host's, and that method counts no charge from +2 up. Whether a charge more positive than 0 is stable isn't known, since that turns on an energy that this method can't give.", "These numbers aren't settled, and are only for information. With the Fermi level at the valence-band top, the formation energy came out at 1.30 eV at a charge of +2 and 1.49 eV at +1. Counted from the valence-band top, the runs put the level (+2/0) at 0.06 eV.", "O₂ is taken as no richer than at 1000 K and 1 bar, and all else is at 0 K. With the Fermi level less than 2.08 eV below the conduction-band bottom its energy is below zero, so it would form until it had pushed the Fermi level back. No growth is in equilibrium with so unstable a crystal. ", "The charges −1 and −3 are stable by 0.10 eV at most, which is within this method's error, so they may not all be stable. HSE06 often makes so wide a gap too narrow, by a few tenths of an eV or, in the widest, by over 2 eV, so levels may lie further from one edge or both than is given, and one just inside the true gap may be missed. The edges' error also passes into the formation energies of charged states, and of those with a shallow or localised carrier.", "The chemical potentials rest on energies at 0 K in r²SCAN, by our DFT code, of the elements, the host and any competing phases, each relaxed within its symmetry and searched for lower magnetic states in small cells. Those phases were picked from lists of known and predicted crystals by earlier calculations and learned potentials' estimates, so one may have been missed. Unmeasured cells that seem to be only the host with a little of the guest weren't counted."], "on HSE06": ["Our DFT code then relaxed the perfect cell and seven of the defect's structures in HSE06, on the same lattice. The perfect cell's atoms moved by up to 0.01 Å, which gained 0.09 eV, and the defect's structures were given the same moves beforehand. The valence-band top and the gap of 5.36 eV are HSE06's by our DFT code for the crystal's own cell, whose atoms were relaxed likewise, but on a k-mesh and with its symmetry kept. That widened the gap by 0.06 eV.", "A charge of +1 or +2 isn't counted, since its last carriers may belong to the host, and stay near the defect only in so small a cell. But it may be a real state of the defect.", "At each structure's end our DFT code searched for a lower electronic state, with the net spin free. The atoms were held in that search, so it can miss a state that is lower only once they have moved. For the states that count it found none more than 0.03 eV lower.", "With r²SCAN, VASP also relaxed the states that are stable or nearly so in a larger supercell, of 144 atoms whose images lie 13.7 Å apart, and corrected them likewise. That changed their energies by +0.04 eV at +2, −0.08 eV at +1, −0.06 eV at 0, −0.03 eV at −1, 0.00 eV at −2, +0.08 eV at −3 and +0.16 eV at −4. HSE06 wasn't run in that cell, and its energies at those charges are given the same changes. Any other charge takes the change of the nearest one that was repeated.", "As the Fermi level rises through the gap, the defect's charge seems to go from +2 to +1, then 0, then −1, then −2, then −3, then −4. (+2/+1) isn't settled, and came out 0.06 eV above the valence-band top and 5.30 eV below the conduction-band bottom. (+1/0) isn't settled, and came out 0.40 eV above the valence-band top and 4.96 eV below the conduction-band bottom. (0/−1) lies 2.28 eV above the valence-band top and 3.08 eV below the conduction-band bottom. (−1/−2) lies 2.46 eV above the valence-band top and 2.90 eV below the conduction-band bottom. (−2/−3) lies 4.18 eV above the valence-band top and 1.18 eV below the conduction-band bottom. (−3/−4) lies 4.60 eV above the valence-band top and 0.75 eV below the conduction-band bottom.", "Counting from the valence-band top, the study from r²SCAN's energies, in HSE06's gap of 5.30 eV on r²SCAN's structure, has (+2/0) at 0.06 eV; (0/−1) at 2.41 eV; (−1/−2) at 2.62 eV; (−2/−3) at 4.17 eV; (−3/−4) at 4.25 eV. Not all of that study's levels are settled.", "At a charge of −2, with two unpaired electrons and 71% of the atoms' spin on one Pd, it has 6 O at 2.18 to 2.24 Å, where Zr had 6 O at 2.10 Å. At a charge of −1, with one unpaired electron and 64% of the atoms' spin on one Pd, it has 6 O at 2.03 to 2.24 Å, where Zr had 6 O at 2.10 Å. At a charge of −3, with one unpaired electron and 79% of the atoms' spin on one Pd, it has 6 O at 2.20 to 2.53 Å, where Zr had 6 O at 2.10 Å. At a charge of 0, it has 6 O at 2.02 Å, where Zr had 6 O at 2.10 Å.", "The defect's own relaxation in HSE06 gained 0.05 eV at +2, 0.33 eV at +1, 0.01 eV at 0, 0.00 eV at −1, 0.01 eV at −2, 0.02 eV at −3 and 0.02 eV at −4.", "At a charge of −1 the defect can capture an electron from the conduction-band bottom, which frees 2.90 eV. The atoms then move, by 1.8 amu^½ Å in mass-weighted distance, and give 1.35 eV to phonons, so the emission peaks at 1.54 eV. Of that relaxation, 0.41 eV is the correction for the cell's size, mostly for the ions' polarisation beyond it. The motion and its forces are only those within the cell. By the forces that set off that motion, the phonons' mean energy is 74 meV, and so the Huang–Rhys factor is 18. That makes the band 0.75 eV wide at half its height in the cold, and 0.79 eV at 300 K. The two states' parabolas cross 0.44 eV up, which is the classical barrier to capture without light. Any error in HSE06's gap passes into these energies. Stiff modes rule the phonons' mean energy, so the Huang–Rhys factor is a lower bound. This isn't the light of a transition within Pd's own d or f shells, which wasn't calculated. This hybrid's light, as it's calculated here, wasn't checked against measurement.", "Where Pd has a partly filled d or f shell, its levels are less sure, since its starting structures and spins come from semilocal functionals, and a hybrid too can misplace such a shell. That near the valence-band top, and at so high a charge, (+2/+1) may not lie in the gap at all, given the error of the correction for the cell's size.", "The charge −1 is stable by only 0.09 eV, which is within this method's error, so it may not be stable at all. HSE06 often makes so wide a gap too narrow, by a few tenths of an eV or, in the widest, by over 2 eV, so levels may lie further from one edge or both than is given, and one just inside the true gap may be missed.", "The search can miss holes that are trapped on separate anions, and the hybrid was given a further start for them only where its notes say so, on one choice of atoms. So a state with several holes may lie lower than any here, by some tenths of an eV or more, which would move or add levels on the valence band's side."], "on DD-RSH-CAM": ["Our DFT code then relaxed the perfect cell and seven of the defect's structures in DD-RSH-CAM, on the same lattice. The perfect cell's atoms moved by up to 0.02 Å, which gained 0.13 eV, and the defect's structures were given the same moves beforehand. The valence-band top and the gap of 6.52 eV are DD-RSH-CAM's by our DFT code for the crystal's own cell, whose atoms were relaxed likewise, but on a k-mesh and with its symmetry kept. That widened the gap by 0.09 eV. DD-RSH-CAM's share of exact exchange falls from 100% at short range to 22% at long range, which is the inverse of the crystal's electronic permittivity, and is half way between at 0.3 Å. Where a band edge is made of d levels whose shell isn't full, DD-RSH-CAM's gap can be far too wide: by 1 to 3 eV in the monoxides from MnO to NiO (Liu et al., 2020, J. Phys.: Condens. Matter 32, 015502). In our tests it is 0.7 eV too wide in TiO₂, whose shell is empty, and in LiCoO₂, whose cobalt has no moment, it is 6.5 eV where HSE06 gives 4.2.", "A charge of +1 or +2 isn't counted, since its last carriers may belong to the host, and stay near the defect only in so small a cell. But it may be a real state of the defect.", "At each structure's end our DFT code searched for a lower electronic state, with the net spin free. The atoms were held in that search, so it can miss a state that is lower only once they have moved. For the states that count it found none more than 0.03 eV lower.", "With r²SCAN, VASP also relaxed the states that are stable or nearly so in a larger supercell, of 144 atoms whose images lie 13.7 Å apart, and corrected them likewise. That changed their energies by +0.04 eV at +2, −0.08 eV at +1, −0.06 eV at 0, −0.03 eV at −1, 0.00 eV at −2, +0.08 eV at −3 and +0.16 eV at −4. DD-RSH-CAM wasn't run in that cell, and its energies at those charges are given the same changes. Any other charge takes the change of the nearest one that was repeated.", "As the Fermi level rises through the gap, the defect's charge seems to go from +2 to +1, then 0, then −1, then −2, then −3, then −4. (+2/+1) isn't settled, and came out 0.65 eV above the valence-band top and 5.87 eV below the conduction-band bottom. (+1/0) isn't settled, and came out 1.36 eV above the valence-band top and 5.16 eV below the conduction-band bottom. (0/−1) lies 2.66 eV above the valence-band top and 3.86 eV below the conduction-band bottom. (−1/−2) lies 2.73 eV above the valence-band top and 3.79 eV below the conduction-band bottom. (−2/−3) lies 4.96 eV above the valence-band top and 1.56 eV below the conduction-band bottom. (−3/−4) lies 5.86 eV above the valence-band top and 0.66 eV below the conduction-band bottom.", "Counting from the valence-band top, the study from r²SCAN's energies, in HSE06's gap of 5.3 eV, has (+2/0) at 0.06 eV; (0/−1) at 2.41 eV; (−1/−2) at 2.62 eV; (−2/−3) at 4.17 eV; (−3/−4) at 4.25 eV. That puts (+2/0) 5.24 eV, (0/−1) 2.89 eV, (−1/−2) 2.68 eV, (−2/−3) 1.12 eV and (−3/−4) 1.05 eV below HSE06's conduction-band bottom. Not all of that study's levels are settled.", "At a charge of −2, with two unpaired electrons and 75% of the atoms' spin on one Pd, it has 6 O at 2.20 to 2.25 Å, where Zr had 6 O at 2.09 Å. At a charge of −1, with one unpaired electron and 67% of the atoms' spin on one Pd, it has 6 O at 2.02 to 2.24 Å, where Zr had 6 O at 2.09 Å. At a charge of −3, with one unpaired electron and 83% of the atoms' spin on one Pd, it has 6 O at 2.23 to 2.53 Å, where Zr had 6 O at 2.09 Å. At a charge of 0, it has 6 O at 2.02 Å, where Zr had 6 O at 2.09 Å.", "The defect's own relaxation in DD-RSH-CAM gained 0.12 eV at +2, 0.71 eV at +1, 0.02 eV at 0, 0.01 eV at −1, 0.04 eV at −2, 0.06 eV at −3 and 0.09 eV at −4.", "At a charge of −1 the defect can capture an electron from the conduction-band bottom, which frees 3.79 eV. The atoms then move, by 1.9 amu^½ Å in mass-weighted distance, and give 1.48 eV to phonons, so the emission peaks at 2.31 eV. Of that relaxation, 0.38 eV is the correction for the cell's size, mostly for the ions' polarisation beyond it. The motion and its forces are only those within the cell. By the forces that set off that motion, the phonons' mean energy is 76 meV, and so the Huang–Rhys factor is 20. That makes the band 0.79 eV wide at half its height in the cold, and 0.83 eV at 300 K. The two states' parabolas cross 0.90 eV up, which is the classical barrier to capture without light. Any error in DD-RSH-CAM's gap passes into these energies. Stiff modes rule the phonons' mean energy, so the Huang–Rhys factor is a lower bound. This isn't the light of a transition within Pd's own d or f shells, which wasn't calculated. This hybrid's light, as it's calculated here, wasn't checked against measurement.", "Where Pd has a partly filled d or f shell, its levels are less sure, since its starting structures and spins come from semilocal functionals, and a hybrid too can misplace such a shell.", "The charge −1 is stable by only 0.03 eV, which is within this method's error, so it may not be stable at all.", "The search can miss holes that are trapped on separate anions, and the hybrid was given a further start for them only where its notes say so, on one choice of atoms. So a state with several holes may lie lower than any here, by some tenths of an eV or more, which would move or add levels on the valence band's side."]}, "run_times": ["HSE06 single point, with a search for lower states, in our DFT code, 2 runs (72 atoms): 474 to 493 s each on 8 vCPUs (AMD EPYC).", "HSE06 relaxation, with a search for lower states, in our DFT code, 8 runs (72 atoms): 308 to 4,554 s each on 8 vCPUs (AMD EPYC, Intel Xeon).", "HSE06 band edges of the host in our DFT code (6 atoms): 9 s on 16 vCPUs (AMD EPYC).", "HSE06 relaxation of the host's own cell in our DFT code (6 atoms): 38 s on 8 vCPUs (Intel Xeon).", "HSE06 band edges of the host in our DFT code (6 atoms): 15 s on 8 vCPUs (AMD EPYC).", "DD-RSH-CAM single point, with a search for lower states, in our DFT code, 2 runs (72 atoms): 762 to 1,036 s each on 8 vCPUs (AMD EPYC, Intel Xeon).", "DD-RSH-CAM relaxation, with a search for lower states, in our DFT code, 8 runs (72 atoms): 475 to 5,948 s each on 8 vCPUs (AMD EPYC, Intel Xeon).", "DD-RSH-CAM band edges of the host in our DFT code (6 atoms): 15 s on 16 vCPUs (AMD EPYC).", "DD-RSH-CAM relaxation of the host's own cell in our DFT code (6 atoms): 37 s on 8 vCPUs (AMD EPYC).", "DD-RSH-CAM band edges of the host in our DFT code (6 atoms): 45 s on 8 vCPUs (Intel Xeon).", "HSE06 single point of a reference in our DFT code, 2 runs (1 to 2 atoms): 21 to 41 s each on 8 vCPUs (AMD EPYC).", "r²SCAN single point, with a search for lower states, in our DFT code, 7 runs (72 atoms): 50 to 268 s each on 8 vCPUs (AMD EPYC, Intel Xeon).", "r²SCAN single point of a reference in our DFT code, 2 runs (1 to 2 atoms): 3 to 8 s each on 8 vCPUs (AMD EPYC).", "G₀W₀ of the host in our DFT code (6 atoms): 7 s on 16 vCPUs (AMD EPYC).", "G₀W₀ of a doped supercell in our DFT code, 2 runs (72 atoms): 159 to 196 s each on 16 vCPUs (Intel Xeon)."]}